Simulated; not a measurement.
{"formula": "ThB12", "space_group": "Fm-3m", "property": "orbital make-up of the electronic states", "method": {"name": "r²SCAN, with Löwdin's projections of the states", "program": "our DFT code", "known_error": "In our tests on 61 crystals, our DFT code and VASP agreed within 0.05 eV on a centre and 1 point on a share nine times in ten, but another choice of orbitals often changes a share by 10 to 60% of itself, and typically moves a centre by 0.1 eV, or by 0.3 for an early metal's d and 0.7 for a metal's p."}, "notes": ["Our DFT code projects the states on free atoms' orbitals, made orthogonal by Löwdin's method, and our own script averages over energy, so counts and shares are approximate.", "A shell's centre is the mean energy of the middle 80% of its filled states, over all its element's atoms, and its marks are the means around their 10% and 90% points. Its count includes its share of the bonds, so a formally empty shell has one too.", "Energies are from the Fermi level, and states are counted down to −12 eV, or −17 for Th 6d and B 2p. A shell may have gaps between its marks, so its centre is a mean and needn't be a level. Weight in a distant band can pull a mark far out, and the centre too.", "Densities of states are of both spins, and are converged to about 5%, except beside narrow peaks and in dips. Those at the Fermi level are averaged over about 0.1 eV, so beside a steep edge they take in its tail.", "The rest of the states lies in shells that aren't named, such as most elements' outer s, or in no orbital, as between the atoms. Most metals' empty p shells aren't projected on, so their neighbours' counts and shares take in part of that weight.", "The d shell of Th is wide enough to take in part of the neighbours' states, so its weight in the filled states and at the Fermi level can be too high.", "The f shell of Th is empty in the free atom, so its count is mixed in from other states, and its weight in the filled states and at the Fermi level depends much on the projection.", "These states are calculated without spin–orbit coupling, which would split Th 5f and Th 6d."], "values": {"filled_shells": {"Th 6d": {"electrons_per_atom": 2.4, "centre_eV": -4.96, "lower_mark_eV": -10.9, "upper_mark_eV": -1.1}, "Th 5f": {"electrons_per_atom": 0.7, "centre_eV": -2.77, "lower_mark_eV": -7.4, "upper_mark_eV": -0.3}, "B 2p": {"electrons_per_atom": 2.3, "centre_eV": -4.92, "lower_mark_eV": -10.6, "upper_mark_eV": -1.7}}, "states_at_the_fermi_level_per_eV_per_atom": 0.12, "mean_states_per_eV_per_atom_in_ranges_from_the_fermi_level": {"−1.5 to 0 eV": 0.11, "−0.3 to 0 eV": 0.11, "0 to 0.3 eV": 0.14, "0 to 1.5 eV": 0.16}, "shares_at_the_fermi_level_percent": {"B 2p": 66, "Th 5f": 18, "Th 6d": 13, "the rest": 3}, "states_at_the_fermi_level_per_eV_per_atom_of_its_element": {"Th 6d": 0.21, "Th 5f": 0.28, "B 2p": 0.085}}, "structure": {"cell": {"a": 7.599}, "sites": [["Th", "4a", 0, 0, 0], ["B", "48i", 0.5, 0.1687, 0.1687]], "relaxed_in": "r²SCAN", "starting_structure": "a calculated one from the Materials Project"}, "ground_state": {"method": "r²SCAN", "program": "our DFT code", "energy_above_hull_meV_per_atom": 27, "magnetic_order": "none"}, "notes_on_the_results": {"notes": ["Within 1.5 eV of the Fermi level the density of states, per eV and atom and averaged over about 0.1 eV, is highest (0.27) at +0.85 eV. It stays above half of that from +0.48 to +1.18 eV. Within 1.5 eV of the Fermi level it is lowest (0.080) at −1.05 eV."]}, "run_times": {"this_property": ["Our DFT code, r²SCAN single point with density of states (13 atoms, 8×8×8 k-mesh, 15×15×15 k-mesh for the density of states): 6 s on 16 vCPUs (AMD EPYC)."]}}